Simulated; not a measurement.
{"formula": "Cs2AgBiBr6", "space_group": "Fm-3m", "property": "a first look at the phonon spectrum and its stability", "method": {"name": "harmonic phonons in a learned potential, starting from the crystal as relaxed in r²SCAN+rVV10", "program": "the learned potential PET-MAD", "settings": {"potential": "PET-MAD"}, "run_in": "PET-MAD", "by_quantity": ["highest phonon at Γ without LO–TO splitting: PET-MAD, harmonic, on a structure that the potential relaxed and DFT didn't"], "in_general": "The potential, and not DFT, relaxes the crystal. Force constants come from moving each atom in a supercell. A potential has no electric fields or spins, so the LO–TO splitting is missing. In PET-MAD, 14 of 217 non-magnetic crystals known at room temperature have imaginary modes, and nine in ten of the stable ones' entropies lie within 8% of measured ones (CRC Handbook; Robie and Hemingway, 1995). The potential gives the forces, and no DFT is run. Our own scripts relax the crystal, and find the force constants and frequencies at the calculated wavevectors. phonopy interpolates, and the scripts sum over its modes."}, "notes": ["Harmonic phonons in the learned potential PET-MAD, which learned r²SCAN, from moving each atom in a supercell at least 16 Å across. The potential itself relaxed the crystal, to 36.39 Å³ per atom, and every value here is for that structure, which DFT didn't relax. The potential has no electric fields, so a polar insulator's LO–TO splitting is missing, and the top of its spectrum may be too low.", "Dispersion: every mode's frequency in cm⁻¹ along three lines from Γ, in the reciprocal axes of the conventional cell, up to the wave that doubles the primitive cell. A point with * is interpolated."], "caution": "Some of these results are doubtful; see the notes after them.", "values": {"has_no_imaginary_phonon_by_a_learned_potential": false, "lowest_optical_phonon_at_Γ_(negative_if_imaginary)_by_a_learned_potential_in_cm⁻¹": -33, "highest_phonon_at_Γ_without_the_LO_shift_by_a_learned_potential_in_cm⁻¹": 174, "lowest_phonon_among_the_waves_that_double_the_cell_(negative_if_imaginary)_by_a_learned_potential_in_cm⁻¹": -31, "most_imaginary_phonon_(negative_or_0_if_there_is_none)_by_a_learned_potential_in_cm⁻¹": -33, "top_of_the_phonon_spectrum_by_a_learned_potential_in_cm⁻¹": 179, "mean_phonon_frequency_by_a_learned_potential_in_cm⁻¹": null, "ratio_of_the_lowest_phonon_gap's_upper_edge_to_its_lower_(1_if_there_is_no_gap)_by_a_learned_potential": null, "zero-point_energy_by_a_learned_potential_in_meV_per_atom": null, "vibrational_entropy_at_298_K_by_a_learned_potential_in_J/(K·mol_of_atoms)": null, "harmonic_heat_capacity_at_298_K_by_a_learned_potential_in_J/(K·mol_of_atoms)": null}, "structure": {"cell": {"a": 11.236}, "sites": [["Cs", "8c", 0.25, 0.25, 0.25], ["Ag", "4a", 0, 0, 0], ["Bi", "4b", 0.5, 0.5, 0.5], ["Br", "24e", 0.2472, 0, 0]], "relaxed_in": "r²SCAN+rVV10", "starting_structure": "a calculated one from the Materials Project"}, "notes_on_the_results": {"notes": ["Stability: there are imaginary modes at 2 of the 3 wavevectors that were calculated. The lowest mode is 33i cm⁻¹ at Γ. It has 100% of its kinetic energy on Br. Br moves furthest. So in this potential the crystal would distort at 0 K. A potential can invent such a mode, and only DFT can settle it.", "At Γ the optical modes are at 33i (×3), 37 (×3), 39 (×3), 43 (×3), 49 (×3), 59 (×3), 97 (×3), 126 (×2), 138 (×3) and 174 cm⁻¹. The whole spectrum's top is 179 cm⁻¹.", "On the zone's boundary, where a wave doubles the cell, the lowest mode at each point is 31i cm⁻¹ at X and 17 cm⁻¹ at L.", "The following don't count as values, since they need every mode to be real. With every imaginary mode, which is 4.5% of all, taken as a real one of the same size, the sums over the zone give a mean frequency of 65 cm⁻¹, a zero-point energy of 12.1 meV per atom, and at 298 K an entropy of 59.4 and a heat capacity of 24.7 J/(K·mol of atoms). The lowest gap in the spectrum runs from 98 to 107 cm⁻¹.", "Along (ζ, 0, 0), ζ = 0: 33i (×3), 0 (×3), 37 (×3), 39 (×3), 43 (×3), 49 (×3), 59 (×3), 97 (×3), 126 (×2), 138 (×3), 174; ζ = 1/2*: 32i, 13i (×2), 20 (×2), 30, 35 (×2), 36, 38 (×2), 39, 45 (×2), 46, 51 (×2), 57 (×2), 61, 68, 70, 98 (×2), 118, 125, 137 (×2), 155, 176; ζ = 1: 31i, 24 (×2), 31, 32 (×2), 34, 35, 35 (×2), 38 (×2), 43 (×2), 44, 48, 49 (×2), 54 (×2), 62, 95, 97 (×2), 126, 137 (×2), 137, 156, 167.", "Along (ζ, ζ, 0), ζ = 0: as above; ζ = 1/2*: 13i, 4i, 17, 21, 28, 33, 34, 34, 35, 36, 37, 41, 42, 47, 50, 52, 57, 58, 60, 61, 71, 73, 73, 98, 107, 123, 136, 147, 164, 177; ζ = 1: 31i, 24 (×2), 31, 32 (×2), 34, 35, 35 (×2), 38 (×2), 43 (×2), 44, 48, 49 (×2), 54 (×2), 62, 95, 97 (×2), 126, 137 (×2), 137, 156, 167.", "Along (ζ, ζ, ζ), ζ = 0: as above; ζ = 1/4*: 25i, 23i (×2), 17 (×2), 31, 35, 36 (×2), 39, 40 (×2), 42, 46 (×2), 53 (×2), 58 (×2), 59, 60, 86 (×2), 91, 116 (×2), 143 (×2), 152, 178; ζ = 1/2: 17, 20 (×2), 20 (×2), 28, 34, 36 (×2), 36 (×2), 38, 50, 50 (×2), 57 (×2), 61 (×2), 62, 72 (×2), 75, 78, 107 (×2), 146 (×2), 172, 176."], "on_the_method": {"caveats": ["Stability: there are imaginary modes at 2 of the 3 wavevectors that were calculated.", "The following don't count as values, since they need every mode to be real. With every imaginary mode, which is 4.5% of all, taken as a real one of the same size, the sums over the zone give a mean frequency of 65 cm⁻¹, a zero-point energy of 12.1 meV per atom, and at 298 K an entropy of 59.4 and a heat capacity of 24.7 J/(K·mol of atoms)."]}}, "run_times": {"this_calculation": ["The learned potential PET-MAD, relaxation, and finite-displacement phonons in a supercell (80 atoms, 60 displacements): 21 s on 4 vCPUs (AMD EPYC).", "phonopy, phonon spectrum and thermal properties from given force constants (10 atoms): 2 s on 4 vCPUs (AMD EPYC).", "phonopy, phonon dispersion from given force constants (10 atoms): 2 s on 4 vCPUs (AMD EPYC).", "Together these used 1.7 vCPU-minutes."]}}